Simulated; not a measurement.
{"formula": "Fr2AgSbI6", "space_group": "Fm-3m", "property": "electric field gradients and quadrupole couplings", "method": {"name": "r²SCAN+rVV10", "program": "dft", "known_error": "In our tests on 74 crystals, 83 quadrupole couplings of various elements lay typically 10% from the measured ones, and within 25% four times in five, though small ones can be far off."}, "notes": ["The gradients are for atoms at rest. Vzz is the tensor's principal value of largest size. A coupling is the size of eQVzz/h, for the isotope's tabulated quadrupole moment Q (Stone, IAEA, INDC(NDS)-0833, 2021).", "Spin–orbit coupling is left out, which can move the gradients at and beside Sb and I. In our tests it moved some heavy elements' by next to nothing, and Bi's in Bi₂Se₃ by over half.", "The remaining notes are on the crystal's structure and ground state.", "Nearly all the compounds of Fr from which the hull is built are copies of like elements' compounds, so a missing competing phase is likelier than usual.", "r²SCAN+rVV10 puts Cu's and Ag's filled d levels too high, so such a compound's gap is typically 1 to 2 eV too narrow, and can close."], "structure": {"cell": {"a": 11.932}, "sites": [["Fr", "8c", 0.25, 0.25, 0.25], ["Ag", "4a", 0, 0, 0], ["Sb", "4b", 0.5, 0.5, 0.5], ["I", "24e", 0.2482, 0, 0]], "relaxed_in": "r²SCAN+rVV10", "starting_structure": "a guess, made by putting other elements into another crystal's structure, with its cell estimated from like compounds, by learned potentials and a fit to DFT's volumes"}, "values": {"sites": {"Fr": {"Vzz_1e21_V_per_m2": 0.0}, "Ag": {"Vzz_1e21_V_per_m2": 0.0}, "Sb": {"Vzz_1e21_V_per_m2": 0.0}, "I": {"Vzz_1e21_V_per_m2": 50.7, "asymmetry": 0.0, "Vzz_axis": "along ⟨100⟩ (along its bonds to Ag and Sb)", "isotope": "127I", "quadrupole_coupling_size_MHz": 843, "highest_NQR_line_MHz": 253}}}, "ground_state": {"method": "r²SCAN+rVV10", "program": "dft", "energy_above_hull_meV_per_atom": 11, "magnetic_order": "none"}, "notes_on_the_results": {"notes": ["Among the atoms of I, Vzz lies along 3 different directions.", "By Löwdin's projections, I's p orbital along the axis of Vzz holds 1.57 electrons, and the two across it 1.94 each on average. These counts move charge from anions to cations, so they compare only between sites with like neighbours, and to about 0.03 electron. In our tests such counts followed large changes of a gradient, but not always those of about 10%."]}, "run_times": {"this_property": ["r²SCAN+rVV10 single point with electric field gradients (10 atoms, 5×5×5 k-mesh): 25 s on 4 vCPUs (Intel Xeon).", "r²SCAN+rVV10 single point (10 atoms, 5×5×5 k-mesh): 38 s on 4 vCPUs (Intel Xeon).", "Together these used 4.2 vCPU-minutes."]}}